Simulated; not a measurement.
{"formula": "CaRu2Si2", "space_group": "Fddd", "property": "Mössbauer parameters", "of": {"nucleus": "99Ru"}, "method": {"name": "r²SCAN", "program": "dft", "known_error": "In our tests its isomer shifts missed 11 measured ones by 0.06 mm/s on average, of a range of 1.9."}, "notes": ["The parameters are for atoms at rest. Velocities are for the γ ray of 89.4 keV. The coupling is eQVzz, for the excited level's tabulated quadrupole moment Q of +231 mb (Stone, IAEA, INDC(NDS)-0833, 2021).", "The isomer shift is against Ru metal, from the density at the nucleus by a straight line that is fitted to the measured shifts of 11 sites. Four of those are complex ions, which we calculated in salts of our own choice. We haven't compared this nucleus's calculated couplings with measured ones."], "caution": "The crystal's structure or ground state is in some doubt; see the notes after the results.", "structure": {"origin_choice": 2, "cell": {"a": 5.813, "b": 10.088, "c": 12.498}, "sites": [["Ca", "8a", 0.125, 0.125, 0.125], ["Ru", "16g", 0.125, 0.125, 0.5056], ["Si", "16f", 0.125, 0.4439, 0.125]], "relaxed_in": "r²SCAN", "starting_structure": "a calculated one from the Alexandria database"}, "values": {"sites": {"Ru": {"isomer_shift_mm_per_s": -0.21, "quadrupole_coupling_mm_per_s": 0.86, "Vzz_1e21_V_per_m2": 11.1, "asymmetry": 0.06, "Vzz_axis": "at 62° to its shortest bond (to Si)"}}}, "ground_state": {"method": "r²SCAN", "program": "dft", "energy_above_hull_meV_per_atom": 35, "magnetic_order": "none"}, "notes_on_the_results": {"notes": ["By Löwdin's projections, Ru's d orbitals hold 7.65 electrons, and dxy + dx²−y² − (dxz + dyz)/2 − dz² is −0.24, with z along the axis of Vzz. These counts move charge from anions to cations, so they compare only between sites with like neighbours, and to about 0.03 electron. A positive imbalance makes Vzz more positive, but uneven p orbitals, which aren't counted, often outweigh it.", "The remaining notes are on the crystal's structure and ground state.", "The crystal lies 35 meV per atom above another structure of this formula, one built by analogy with a form of CaRu₂Ge₂, in space group I4/mmm.", "The ground state's bands, in r²SCAN, touch or overlap only slightly, and that functional can close a real gap."]}, "run_times": {"this_property": ["r²SCAN single point with electric field gradients, 2 runs (10 atoms): 13 s (1,215 k-points) and 20 s (2,592 k-points) on 16 vCPUs (AMD EPYC).", "r²SCAN single point (10 atoms, 500 k-points): 20 s on 4 vCPUs (AMD EPYC).", "Together these used 10 vCPU-minutes."]}}